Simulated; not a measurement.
{"formula": "Mn3As2", "space_group": "C2/m", "property": "band gap", "method": {"name": "HSE06, without phonons or spin–orbit coupling", "program": "dft", "known_error": "In our tests HSE06 closed several narrow gaps, of up to 0.3 eV, and an optical one of 0.75 eV. A zero can also be false where the real crystal has a lower symmetry."}, "notes": ["The run keeps the crystal's symmetry, so it could miss a gap that needs orbitals or charges to order.", "The remaining notes are on the crystal's structure and ground state.", "A non-collinear magnetic order, of which none was calculated, may be lower.", "r²SCAN can give a metal moments that are too large, or that the real one lacks, and can choose the wrong order.", "r²SCAN's large moments on Mn made several metals' volumes over 5% too large in our tests."], "caution": "The crystal's structure or ground state is in some doubt; see the notes after the results.", "values": {"band_gap_eV": 0.0}, "structure": {"cell": {"a": 13.318, "b": 3.73, "c": 9.263, "beta": 132.11}, "sites": [["Mn", "2a", 0, 0, 0], ["Mn", "2d", 0, 0.5, 0.5], ["Mn", "4i", 0.1206, 0, 0.421], ["Mn", "4i", 0.2004, 0, 0.8282], ["As", "4i", 0.2521, 0, 0.3161], ["As", "4i", 0.4419, 0, 0.1606]], "relaxed_in": "r²SCAN", "starting_structure": "a calculated one from the Materials Project"}, "ground_state": {"method": "r²SCAN", "program": "dft", "energy_above_hull_meV_per_atom": 0, "band_gap_eV": 0.0, "magnetic_order": "antiferromagnetic", "kind_of_order_is_decided_in_this_method": false}, "notes_on_the_results": {"notes": ["The remaining notes are on the crystal's structure and ground state.", "The magnetic order is undecided, since the lowest states are too close to rank with confidence."]}, "run_times": {"this_property": ["HSE06 single point with band energies (20 atoms, 48 k-points, bands at 10 k-points, spin-polarised): 28 min on 32 vCPUs (Intel Xeon).", "HSE06 single point (20 atoms, 48 k-points, spin-polarised): 27 min on 16 vCPUs (Intel Xeon).", "Together these used 22 vCPU-hours."]}}